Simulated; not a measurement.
{"formula": "Er2Au2In", "space_group": "P4/mbm", "property": "optical response and colour of a metal", "method": {"name": "r²SCAN", "program": "our DFT code", "known_error": "In our tests on 21 metals, its reflectance near 633 nm missed the measured one by 4 percentage points in the median, but by 19 to 28 in copper, TiN and AuAl₂, and in an earlier test by 38 in VN."}, "notes": ["The spectrum is that of independent particles, without local fields or spin–orbit coupling. The free electrons' damping isn't calculated, but taken as 0.1 eV. The transitions between bands are smeared by 0.1 eV, and their lifetimes, which would smooth peaks and dips, are left out.", "A reflectance is a flat surface's at normal incidence, and the colour is that of its mirror reflection in daylight. They and ε are means over polarisations. The film is free-standing and has that mean ε, and the sunlight is AM1.5G. The sphere is far smaller than the wavelength, and a value for a range is a mean over photon energy. The dip is the lowest clear local minimum from 390 to 750 nm, and its place is only rough.", "The lowest plasmon is taken as the first energy at which ε₁ rises through zero with an ε₂ under 2, or under 5 if that zero is sharp. The strongest peak of energy loss can lie far higher. Over 8 eV ε₁ often grazes zero, so the plasmon can be many eV wide, and another zero could have counted. Its energy hasn't been tested against measurement.", "The remaining notes are on the crystal's structure and ground state.", "The ground state's values with spin–orbit coupling are our DFT code's without it, plus the changes that VASP finds in r²SCAN, since our DFT code can't add it with our PAW files that hold 4f electrons in the core."], "structure": {"cell": {"a": 7.861, "c": 3.659}, "sites": [["Er", "4g", 0.1683, 0.6683, 0], ["Au", "4h", 0.3707, 0.8707, 0.5], ["In", "2b", 0, 0, 0.5]], "relaxed_in": "r²SCAN", "starting_structure": "a calculated one from the Materials Project"}, "values": {"unscreened_plasma_energy_of_free_electrons_eV": 4.16, "least_unscreened_plasma_energy_over_polarisations_eV": 3.13, "polarisation_of_plasmon_and_onset": "along c", "lowest_plasmon_eV": 11.77, "interband_onset_eV": null, "reflectance_percent": {"450 nm": 47, "550 nm": 51, "633 nm": 68, "650 nm": 68}, "permittivity_at_633_nm": {"ε1": -9.7, "ε2": 16}, "dip_in_reflectance": {"wavelength_nm": 480, "reflectance_percent": 45}, "interband_ε2": {"0.5 eV": 55, "0.75 eV": 52, "1 eV": 40, "1.25 eV": 31, "1.5 eV": 23, "2 eV": 14, "3 eV": 12, "5 eV": 5.1}, "plasmonic_quality_−ε1/ε2_at_633_nm": 0.6, "colour_CIELAB": {"L*": 79, "a*": 11, "b*": 8, "C*": 14}, "sunlight_absorbed_by_an_opaque_piece_percent": 37, "daylight_through_a_10_nm_film_percent": 36, "width_of_hyperbolic_range_eV": 0.0, "absorption_of_a_small_sphere_in_water_um2_per_um3": {"400 to 700 nm": 21, "700 to 1350 nm": 4.2}, "mean_interband_ε2_from_800_to_2500_nm": 40}, "ground_state": {"method": "r²SCAN", "program": "our DFT code", "energy_above_hull_meV_per_atom": 0, "magnetic_order_without_4f_moments": "none"}, "notes_on_the_results": {"notes": ["Our DFT code found the electrons' ground state again for the spectrum, with its own PAW datasets, at the structure that an earlier build had relaxed. The spectrum's ε₁ includes, at each photon energy, the part from the empty bands above those that are summed, and from the atoms' cores where their datasets allow that.", "The free electrons' plasma energy is 4.16 eV (3.1 across c and 5.7 along c). The plasmon is given for light polarised along c, where the crystal conducts best. That polarisation's ε₁ first rises through zero at 3.05 eV, but with an ε₂ of 8.1 that is too damped to count as a plasmon. The lowest zero that is sharp, or has little loss, is the plasmon at 11.77 eV.", "Up to 8 eV, the mean ε₂ of the transitions between bands has a local peak of 14 at 2.8 eV. For light polarised along c, the ε₂ of the transitions between bands is already over 1 at 0.3 eV, the lowest energy that is looked at, so no onset is given. A clear window, in which it stays under 1 just above the plasmon, is looked for only where the plasmon lies under 5 eV.", "At 633 nm, by axis, ε is −8.4 + 21i across c and −12 + 7.2i along c. Depending on the polarisation, it reflects 63% across c and 77% along c, a contrast of 14 points.", "Between 0.5 and 5 eV, a small sphere of it in water absorbs with its most prominent peak at 2.26 eV, where its cross-section for each volume is 28 μm² per μm³ and ε is −4.7 + 4.9i for the polarisation that absorbs most. By 5 eV that cross-section has risen further, to 92. The sphere's plasmon needs ε₁ near −3.5 and a small ε₂.", "From 6.27 eV to 7.77 eV, ε₁ is negative for one polarisation and positive for another, and that is the widest of several such stretches. But to count as hyperbolic it has to be larger in size than ε₂ in both, and no such range is 0.05 eV wide. Within that stretch it comes nearest at 7.51 eV, where ε is −0.93 + 4.4i across c and 1.0 + 4.7i along c.", "r²SCAN puts the filled d bands of Au too high, so any transitions from them begin too low, in a true metal by some tenths of an eV. The 4f electrons of Er are held in the core, so their absorption is missing.", "ε₁ only grazes zero at the plasmon of 11.77 eV, so a small change in ε₁ would remove that crossing. At energies just above the plasmon it stays under 0.04, and it turns negative again at 11.93 eV. Its widest positive stretch after that is from 13.29 eV to the spectrum's end, at 24.00 eV.", "The remaining notes are on the crystal's structure and ground state.", "Er is calculated as trivalent, with its 4f electrons held in the core, so their moment and levels are left out. For the structure and ground state, its PAW file is pslibrary's, regenerated with an added f projector that was set by agreement with VASP."]}, "run_times": {"this_property": ["Our DFT code, r²SCAN single point with independent-particle optics (10 atoms, 252 k-points, 87 empty bands, k·p interpolation between 63 of the k-points): 38 s on 16 vCPUs (Intel Xeon)."]}}